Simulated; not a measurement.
{"formula": "BaNi4O8", "space_group": "R-3m", "property": "electric field gradients and quadrupole couplings", "method": {"name": "r²SCAN+U (U = 2.4 eV on Ni)", "program": "our DFT code", "known_error": "In our tests on 74 crystals, none a known magnet or with a U, 83 quadrupole couplings lay typically 10% from the measured ones, but small ones can be far off, and in four salts with nearly degenerate d orbitals Fe's Mössbauer splittings were mostly 1.6 to 3 times too large."}, "notes": ["The gradients are for atoms at rest. Vzz is the tensor's principal value of largest size. A coupling is the size of eQVzz/h, for the isotope's tabulated quadrupole moment Q (Stone, IAEA, INDC(NDS)-0833, 2021). A site's number counts its element's sites in the structure's order.", "The gradients are those of the magnetic state, whose order, uneven filling of the orbitals or slight distortion can give a site a gradient or an asymmetry that the structure's symmetry forbids. Where it makes a site's atoms differ, the largest is given. An NQR line leaves out the hyperfine field of that order, which would split it.", "The remaining notes are on the crystal's structure and ground state.", "In our tests on oxides of divalent Mn or Ni, the gap in r²SCAN with a U was mostly too narrow, by up to 1.8 eV.", "r²SCAN+U can choose the wrong magnetic order, or give one to a crystal that really has none."], "caution": "Some of these results are doubtful; see the notes after them.", "structure": {"cell": {"a": 5.674, "c": 19.098}, "sites": [["Ba", "3a", 0, 0, 0], ["Ni", "3b", 0, 0, 0.5], ["Ni", "9d", 0.5, 0, 0.5], ["O", "6c", 0, 0, 0.2167], ["O", "18h", 0.1565, 0.8435, 0.1151]], "relaxed_in": "r²SCAN+U (U = 2.4 eV on Ni)", "starting_structure": "a calculated one from the Materials Project"}, "values": {"sites": {"Ba": {"Vzz_1e21_V_per_m2": -36.2, "asymmetry": 0.0, "isotope": "137Ba", "quadrupole_coupling_size_MHz": 206, "highest_NQR_line_MHz": 103}, "Ni1": {"Vzz_1e21_V_per_m2": 1.17, "asymmetry": 0.01, "isotope": "61Ni", "quadrupole_coupling_size_MHz": 4.58, "highest_NQR_line_MHz": 2.29}, "Ni2": {"Vzz_1e21_V_per_m2": 4.5, "asymmetry": 0.08, "isotope": "61Ni", "quadrupole_coupling_size_MHz": 17.6, "highest_NQR_line_MHz": 8.83}, "O1": {"Vzz_1e21_V_per_m2": -4.35, "asymmetry": 0.0, "Vzz_axis": "along c", "isotope": "17O", "quadrupole_coupling_size_MHz": 2.69, "highest_NQR_line_MHz": 0.807}, "O2": {"Vzz_1e21_V_per_m2": -10.7, "asymmetry": 0.36, "Vzz_axis": "towards a neighbouring Ni", "isotope": "17O", "quadrupole_coupling_size_MHz": 6.64, "highest_NQR_line_MHz": 1.94}}}, "ground_state": {"method": "r²SCAN+U", "program": "our DFT code", "energy_above_hull_meV_per_atom": 41, "magnetic_order": "antiferromagnetic"}, "notes_on_the_results": {"notes": ["By Löwdin's projections, O1's p orbital along the axis of Vzz holds 1.68 electrons, and the two across it 1.58 each on average; O2's p orbital along the axis of Vzz holds 1.82 electrons, and the two across it 1.57 each on average. These counts move charge from anions to cations, so they compare only between sites with like neighbours, and to about 0.03 electron. They can explain a change of tens of percent in a gradient, but no smaller one.", "The gradient at Ni1 and Ni2 is less sure than the known error says. In our repeats of gradients over 0.3 × 10²¹ V/m² that passed our other checks, our DFT code's and VASP's sizes differed by over a quarter at 17 of 48 sites of Ni and 12 of 44 of Ir, against 4% of all others.", "The remaining notes are on the crystal's structure and ground state.", "The electrons with a U may settle in several states, and this is the lowest that a search found in this cell."]}, "run_times": {"this_property": ["Our DFT code, r²SCAN+U single point with electric field gradients (26 atoms, 128 k-points, spin-polarised): 2.4 min on 16 vCPUs (AMD EPYC).", "Our DFT code, r²SCAN+U single point (26 atoms, 128 k-points, spin-polarised): 51 s on 16 vCPUs (AMD EPYC).", "Together these used 52 vCPU-minutes."]}}